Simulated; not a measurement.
{"material": "amorphous Ge₂₈Sb₁₉Te₂₈Se₂₅", "family": "selector and phase-change alloys", "design": {"base": "Se", "second": "Te", "second_percent": 28, "third": "Ge", "third_percent": 28, "fourth": "Sb", "fourth_percent": 19}, "nominal_atomic_percent": {"Ge": 28.0, "Sb": 19.0, "Se": 25.0, "Te": 28.0}, "method": "One cell of this glass, which learned potentials quenched from the melt and DFT then relaxed. One cell's values scatter about the glass's. The melts were cooled under a load, which was chosen to bring six trial glasses near their measured densities. So fast a quench leaves more disorder than a real glass has, and the composition may really crystallise or unmix. VASP then calculated the cells in r²SCAN+rVV10 at one k-point, without spin. A learned potential proposes how the ions follow a strain or a field, and directions in which it slides are pinned. That can leave one cell's modulus a fifth too high. The moduli are Voigt's averages, an upper bound. Neighbours are counted within 0.4 Å of the sum of their covalent radii but not across four-membered rings, and their means are over the atoms. The mean bond length averages each kind of bond's median. The formation energy is from the elements' crystals and molecules, with no correction. The electrons' responses are plain r²SCAN's. The spectrum is of independent electrons on a finer mesh, with the empty bands raised by HSE06's shift. Tauc's line is fitted where α is 100,000 to 400,000 per cm. The index is at 1550 nm, from that spectrum alone. The index leaves out the defects' absorption, below the Tauc gap or under 0.25 eV in r²SCAN. A nearly gapless cell's index can be a fifth from the others'.", "check_against_measurements": {"summary": "Against measurements on chalcogenide films and glasses, this method's mean error, and its root-mean-square error in a change, were: density 3% low and 4% (32 cases, and 1 with no value); Young's modulus 14% low and 20% (32 cases); index 7% high and 11% (18 cases); dielectric constant κ 4% high and 24% (8 cases, and 2 with no value); Tauc gap 22% low and 29% (27 cases). Over amorphous materials of all sorts, they were 1% high and 2% for 50 bond lengths, and 1% high and 13% for 53 coordination numbers. Between like materials the Tauc gap did no better than predicting no change. There were too few cases to judge dielectric constant κ. No formation energy or thermal conductivity was compared.", "properties": {"density": {"bar": "met", "least_change_taken_as_resolved": "10%"}, "Young's modulus": {"bar": "missed, with an error in a change of 20%, against a bar of 13% and 44% for predicting no change", "least_change_taken_as_resolved": "22%"}, "refractive index": {"bar": "missed, with an error in a change of 11%, against a bar of 3.5% and 22% for predicting no change", "least_change_taken_as_resolved": "13%"}, "mean bond length": {"bar": "missed, with an error in a change of 2.7% among films, against a bar of 2% and 22% for predicting no change", "least_change_taken_as_resolved": "4%"}, "mean coordination number": {"bar": "missed, with an error in a change of 13% (15% among films), against a bar of 10% and 69% for predicting no change", "least_change_taken_as_resolved": "17%"}}, "failed": {"Tauc gap, between like materials": "an error in a change of 29%, against a bar of 9% and 24% for predicting no change"}}, "atoms_in_the_cell": {"Ge": 29, "Sb": 20, "Se": 26, "Te": 29}, "density_g_per_cm3": 5.434, "youngs_modulus_gpa": 24.751, "mean_coordination": 2.808, "mean_bond_length_angstrom": 2.712, "formation_energy_ev_per_atom": -0.043, "static_dielectric_constant": 36.106, "refractive_index": 4.512, "tauc_gap_ev": 0.784, "bulk_modulus_gpa": 19.201, "shear_modulus_gpa": 9.63, "electronic_dielectric_constant": 16.419, "hse06_gap_between_levels_at_gamma_ev": 0.624, "failures": [], "structure_from_the_learned_potential": {"cubic_cell_side_angstrom": 14.56, "positions_angstrom": {"Ge": [[3.573, 10.634, 5.591], [10.761, 8.035, 3.76], [0.219, 2.481, 3.319], [1.06, 5.872, 13.081], [9.788, 5.025, 8.067], [4.208, 10.31, 9.127], [6.526, 8.956, 7.184], [4.622, 0.401, 7.145], [2.171, 3.25, 10.027], [14.001, 8.963, 0.095], [2.34, 9.031, 12.294], [9.246, 12.514, 4.427], [14.173, 13.005, 11.706], [2.747, 13.089, 3.148], [5.441, 3.443, 9.955], [1.726, 12.798, 10.24], [0.482, 10.328, 3.765], [8.521, 10.792, 13.314], [7.476, 2.513, 6.863], [3.666, 9.821, 1.919], [1.743, 5.638, 2.515], [9.475, 8.077, 6.103], [10.478, 12.389, 10.269], [6.306, 2.637, 13.962], [5.701, 3.725, 5.68], [4.852, 10.293, 11.607], [12.014, 9.251, 8.65], [12.107, 14.319, 3.936], [7.323, 7.015, 3.504]], "Sb": [[2.814, 12.801, 13.814], [3.548, 5.707, 10.583], [13.291, 5.181, 9.71], [12.388, 5.26, 1.251], [10.352, 1.495, 1.426], [11.769, 12.476, 6.901], [13.663, 0.828, 9.975], [10.271, 7.971, 11.005], [3.611, 2.671, 14.115], [8.248, 8.031, 13.103], [12.156, 1.866, 7.655], [12.058, 11.975, 1.006], [7.897, 8.998, 9.662], [7.699, 10.138, 1.546], [0.921, 7.79, 6.787], [8.637, 5.216, 0.264], [13.844, 5.524, 5.597], [9.218, 1.903, 11.735], [5.199, 2.029, 3.619], [9.632, 13.377, 0.081]], "Se": [[9.861, 0.395, 4.353], [3.734, 5.388, 13.126], [1.893, 10.822, 8.85], [11.668, 11.875, 3.625], [4.71, 11.577, 3.537], [1.468, 4.369, 4.653], [14.48, 3.939, 7.774], [11.38, 6.604, 7.268], [1.533, 12.08, 5.236], [4.387, 8.151, 8.101], [9.464, 5.928, 3.42], [3.902, 1.923, 11.228], [3.894, 12.932, 11.341], [9.583, 3.427, 6.273], [7.617, 3.014, 1.441], [7.551, 9.298, 4.2], [1.761, 7.857, 14.505], [1.341, 7.226, 10.835], [8.041, 12.69, 2.257], [6.205, 7.887, 11.467], [11.032, 3.791, 9.779], [1.524, 11.06, 1.558], [7.881, 5.962, 8.954], [6.802, 0.503, 5.726], [12.774, 11.799, 9.213], [9.912, 10.115, 7.543]], "Te": [[10.064, 14.378, 8.122], [11.202, 14.261, 12.111], [10.994, 3.102, 13.736], [14.539, 10.233, 12.259], [7.154, 0.392, 12.996], [10.468, 9.176, 1.344], [3.031, 0.782, 4.891], [5.613, 6.28, 5.338], [4.374, 14.56, 0.814], [13.074, 0.256, 1.54], [5.163, 10.825, 14.394], [3.942, 3.152, 7.53], [5.834, 11.653, 7.502], [4.061, 4.24, 2.054], [11.026, 10.379, 12.34], [7.381, 11.582, 11.016], [7.165, 1.511, 9.272], [12.299, 3.289, 3.96], [13.297, 7.313, 3.082], [1.528, 0.331, 8.617], [2.306, 8.302, 4.354], [6.374, 6.993, 1.088], [14.405, 3.214, 11.556], [0.281, 3.869, 0.877], [12.747, 6.812, 13.355], [0.736, 0.201, 13.379], [13.758, 14.539, 5.991], [7.339, 4.437, 12.338], [13.291, 9.419, 6.237]]}}, "structure_relaxed_by_dft": {"cubic_cell_side_angstrom": 14.653, "positions_angstrom": {"Ge": [[3.449, 10.791, 5.579], [10.793, 8.026, 3.682], [0.36, 2.645, 3.392], [1.058, 5.852, 13.179], [9.885, 5.042, 8.163], [4.171, 10.31, 9.208], [6.437, 9.025, 7.205], [4.619, 0.462, 7.328], [2.228, 3.299, 10.1], [14.161, 9.136, 0.075], [2.351, 8.962, 12.212], [9.57, 12.535, 4.424], [14.321, 13.065, 11.872], [2.601, 13.306, 3.137], [5.441, 3.43, 10.032], [1.771, 12.863, 10.391], [0.387, 10.386, 3.76], [8.414, 10.798, 13.376], [7.532, 2.489, 6.954], [3.491, 9.916, 1.962], [1.857, 5.687, 2.501], [9.68, 8.08, 6.135], [10.487, 12.582, 10.299], [6.336, 2.615, 14.049], [5.762, 3.709, 5.755], [4.989, 10.333, 11.605], [12.157, 9.418, 8.727], [12.161, 0.727, 4.051], [7.4, 6.971, 3.541]], "Sb": [[2.958, 12.834, 13.903], [3.6, 5.682, 10.747], [13.427, 5.27, 9.879], [12.47, 5.388, 1.058], [10.3, 1.497, 1.323], [11.809, 12.651, 6.89], [13.82, 0.789, 10.055], [10.349, 8.043, 11.109], [3.637, 2.568, 14.22], [8.268, 8.009, 13.137], [12.365, 1.996, 7.795], [12.228, 12.233, 1.11], [7.989, 8.908, 9.606], [7.791, 10.112, 1.633], [0.929, 8.011, 6.855], [8.654, 5.314, 0.22], [14.087, 5.711, 5.811], [9.254, 1.95, 11.766], [5.323, 1.895, 3.741], [9.736, 13.442, 0.086]], "Se": [[9.831, 0.405, 4.294], [3.684, 5.344, 13.323], [1.882, 10.859, 9.01], [11.794, 11.761, 3.599], [4.579, 11.737, 3.481], [1.551, 4.504, 4.727], [0.119, 4.178, 7.941], [11.477, 6.625, 7.382], [1.392, 12.211, 5.191], [4.366, 8.156, 8.217], [9.519, 5.864, 3.52], [3.896, 1.909, 11.306], [3.985, 12.993, 11.418], [9.669, 3.394, 6.399], [7.659, 3.023, 1.416], [7.677, 9.277, 4.206], [1.765, 7.92, 14.495], [1.315, 7.084, 10.839], [8.218, 12.671, 2.327], [6.191, 7.939, 11.458], [11.125, 3.832, 9.886], [1.392, 11.111, 1.506], [7.915, 5.958, 8.939], [6.809, 0.464, 5.824], [12.777, 11.973, 9.235], [9.985, 10.144, 7.62]], "Te": [[10.249, 0.023, 8.184], [11.283, 14.43, 12.167], [11.035, 3.146, 13.762], [0.042, 10.312, 12.28], [7.236, 0.379, 13.087], [10.429, 9.084, 1.232], [3.069, 0.752, 4.974], [5.612, 6.25, 5.327], [4.591, 14.532, 0.798], [13.149, 0.311, 1.633], [5.135, 10.517, 14.309], [3.896, 3.214, 7.554], [5.774, 11.722, 7.664], [4.035, 4.054, 2.111], [10.962, 10.525, 12.356], [7.375, 11.541, 10.972], [7.132, 1.451, 9.339], [12.455, 3.325, 4.061], [13.342, 7.324, 3.048], [1.535, 0.153, 8.594], [2.301, 8.39, 4.354], [6.383, 6.994, 1.166], [14.544, 3.206, 11.621], [0.282, 3.965, 0.901], [12.838, 6.928, 13.353], [0.878, 0.117, 13.553], [13.774, 0.037, 6.032], [7.322, 4.468, 12.439], [13.313, 9.546, 6.222]]}}, "run_times": ["melt and quench on a learned NEP in LAMMPS, and an anneal on PET-MAD-S 1.6, 6 runs (96 to 104 atoms): 1,160 to 1,244 s each on 4 vCPUs (AMD EPYC).", "r²SCAN+rVV10 relaxation in VASP, 6 runs (96 to 104 atoms): 323 to 977 s each on 16 vCPUs (AMD EPYC, Intel Xeon).", "r²SCAN response to a field in VASP, 4 runs (96 to 104 atoms): 2,041 to 4,642 s each on 16 vCPUs (AMD EPYC).", "r²SCAN+rVV10 force constants in VASP, 3 runs (96 to 104 atoms): 436 to 669 s each on 16 vCPUs (AMD EPYC).", "r²SCAN+rVV10 elastic constants in VASP, 6 runs (96 to 104 atoms): 648 to 1,070 s each on 16 vCPUs (AMD EPYC).", "HSE06 levels in VASP, 4 runs (96 to 104 atoms): 162 to 263 s each on 16 vCPUs (AMD EPYC, Intel Xeon).", "r²SCAN optical spectrum in VASP, 4 runs (96 to 104 atoms): 376 to 781 s each on 16 vCPUs (AMD EPYC, Intel Xeon)."]}